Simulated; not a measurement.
{"formula": "CuSe2O5", "space_group": "Pbcn", "property": "refractive index and optical absorption", "method": {"name": "r²SCAN by independent particles, moved to HSE06's gap, without excitons, local fields, phonons or spin–orbit coupling", "program": "dft", "known_error": "We have no test on magnets, and in our tests on 54 other crystals with direct gaps over 1.2 eV, it missed the refractive index measured below the gap by 3% on average."}, "notes": ["The onsets share the error of HSE06's gap. In our tests on nine magnetic oxides of copper, HSE06's gap was always wider than the measured one, by 1.4 eV on average.", "The remaining notes are on the crystal's structure and ground state.", "r²SCAN binds monovalent Cu in oxides too weakly against divalent Cu and the metal, by about 0.1 eV for each Cu atom in our test against measurement. So it makes Cu₂O unstable against CuO and Cu, though the real one is stable.", "r²SCAN can choose the wrong magnetic order, or give one to a crystal that really has none."], "caution": "Some of these results are doubtful; see the notes after them.", "structure": {"cell": {"a": 6.696, "b": 10.731, "c": 5.859}, "sites": [["Cu", "4c", 0, 0.0647, 0.25], ["Se", "8d", 0.1281, 0.346, 0.0169], ["O", "4c", 0, 0.4286, 0.25], ["O", "8d", 0.1585, 0.0653, 0.5285], ["O", "8d", 0.1976, 0.2143, 0.1438]], "relaxed_in": "r²SCAN", "starting_structure": "a calculated one from the Alexandria database"}, "values": {"refractive_index_at_long_wavelengths": 2.02, "electronic_permittivity": 4.07, "refractive_index_at_589_nm": 2.09, "refractive_index_at_589_nm_by_polarisation": {"along a": 2.07, "along b": 2.13, "along c": 2.06}, "birefringence_at_long_wavelengths": 0.065, "birefringence_at_589_nm": 0.069, "abbe_number": 17, "onset_of_direct_absorption_at_1_per_μm_eV": 3.04, "onset_above_band_gap_eV": 0.0, "onset_of_direct_absorption_at_10_per_μm_eV": 3.71, "direct_absorption_at_589_nm_per_μm": 0, "efficiency_of_an_ideal_solar_cell_0.5_μm_thick_by_direct_absorption_percent": 3.8}, "ground_state": {"method": "r²SCAN", "program": "dft", "energy_above_hull_meV_per_atom": 30, "magnetic_order": "antiferromagnetic"}, "notes_on_the_results": {"notes": ["Every transition is moved up by 2.11 eV, which makes the least direct gap 3.04 eV, as in HSE06. That is also its band gap.", "The transition across r²SCAN's least direct gap is forbidden or nearly so: its Kane energy 2|p|²/m is under 0.01 eV. No transition at that point up to 3.0 eV higher has a mean Kane energy of 1 eV.", "The polarisations' onsets lie close together: their spread, from where one reaches 1 per μm to where all do, is 0.01 eV.", "Up to 10 eV, the mean ε₂, smoothed by 0.1 eV, has peaks of 0.77 at 3.2 eV, 1.5 at 4.2 eV, 4.6 at 7.4 eV and 4.4 at 9.5 eV.", "Sunlight (AM1.5G) offers 1.6 mA/cm² above the band gap of 3.04 eV, of which a film 500 nm thick on a mirror, with no reflection at its front, absorbs 1.5. With only the radiative loss of a perfect absorber with that gap, a film's efficiency would be 3.8%. That is as uncertain as the absorption near the edge.", "The shift exceeds the gap that it corrects, so the strength of the absorption near the edge is uncertain. Where that absorption is strong, the index is uncertain too, even at long wavelengths. In a magnet one shift for all transitions is crude, and those within an ion's own shell, which colour many such crystals, are missing. Its magnetic order, with its orbitals, has less symmetry than the given structure, and so adds to any difference between polarisations. Domains, or warmth, would average that part out.", "The remaining notes are on the crystal's structure and ground state.", "The crystal lies 30 meV per atom above another structure of this formula, a measured one (COD 2211417) in space group C2/c.", "Without a U, the gap in r²SCAN of a compound with moments on an open d shell can be several times too narrow."]}, "run_times": {"this_property": ["HSE06 single point with band energies (64 atoms, 6 k-points, bands at 3 k-points, spin-polarised): 4.2 min on 32 vCPUs (Intel Xeon).", "r²SCAN single point with independent-particle optics (64 atoms, 60 k-points, 30-point k-mesh for the optics, 507 bands, k·p interpolation between the k-points, spin-polarised): 2.7 min on 16 vCPUs (AMD EPYC).", "r²SCAN single point with independent-particle optics (64 atoms, 60 k-points, 1 k-point for the optics, 80 empty bands, spin-polarised): 4.2 min on 16 vCPUs (AMD EPYC).", "Together these used 4.1 vCPU-hours."]}}